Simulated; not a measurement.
{"formula": "Tl6ICl5", "space_group": "C2/m", "property": "orbital make-up of the electronic states", "method": {"name": "r²SCAN+rVV10, with Löwdin's projections of the states", "program": "our DFT code", "known_error": "In our tests on 61 crystals, our DFT code and VASP agreed within 0.05 eV on a centre and 1 point on a share nine times in ten, but another choice of orbitals often changes a share by 10 to 60% of itself, and typically moves a centre by 0.1 eV, or by 0.3 for an early metal's d and 0.7 for a metal's p."}, "notes": ["Our DFT code projects the states on free atoms' orbitals, made orthogonal by Löwdin's method, and our own script averages over energy, so counts and shares are approximate.", "A shell's centre is the mean energy of the middle 80% of its filled states, over all its element's atoms, and its marks are the means around their 10% and 90% points. Its count includes its share of the bonds, so a formally empty shell has one too.", "Energies are from the valence-band top, and states are counted down to −17 eV. A shell may have gaps between its marks, so its centre is a mean and needn't be a level. Weight in a distant band can pull a mark far out, and the centre too.", "The shares of the highest filled and the lowest empty state are means over any states that are degenerate with them. Those within 0.3 eV can differ, since a flatter band nearby can outweigh that state.", "The rest of the states lies in shells that aren't named, such as most elements' outer s, or in no orbital, as between the atoms.", "These states are calculated without spin–orbit coupling, which would split I 5p and Tl 6p.", "The remaining notes are on the crystal's structure and ground state.", "Without spin–orbit coupling, the gap in r²SCAN+rVV10 of a halide of Tl or Pb is typically about 10% too narrow.", "With spin–orbit coupling a gap in r²SCAN+rVV10 is usually too narrow, so it needn't be nearer the real one than the gap without."], "values": {"filled_shells": {"Tl 6s": {"electrons_per_atom": 1.9, "centre_eV": -3.81, "lower_mark_eV": -5.2, "upper_mark_eV": -0.7}, "Tl 6p": {"electrons_per_atom": 0.8, "centre_eV": null, "lower_mark_eV": null, "upper_mark_eV": -1.4}, "I 5p": {"electrons_per_atom": 5.2, "centre_eV": -1.55, "lower_mark_eV": -3.8, "upper_mark_eV": -0.6}, "Cl 3p": {"electrons_per_atom": 5.4, "centre_eV": -2.35, "lower_mark_eV": -4.2, "upper_mark_eV": -1.1}}, "shares_within_0.3_eV_of_the_valence_band_top_percent": {"Cl 3p": 39, "Tl 6s": 34, "I 5p": 23, "Tl 6p": 3, "the rest": 1}, "shares_within_0.3_eV_of_the_conduction_band_bottom_percent": {"Tl 6p": 81, "Tl 6s": 2, "Cl 3p": 2, "I 5p": 1, "the rest": 14}, "shares_of_the_highest_filled_state_percent": {"Cl 3p": 42, "Tl 6s": 37, "I 5p": 19, "Tl 6p": 1, "the rest": 1}, "shares_of_the_lowest_empty_state_percent": {"Tl 6p": 84, "Tl 6s": 1, "the rest": 15}}, "structure": {"cell": {"a": 7.629, "b": 14.17, "c": 7.943, "beta": 111.82}, "sites": [["Tl", "4i", 0.2812, 0, 0.7545], ["Tl", "8j", 0.2302, 0.3236, 0.7318], ["I", "2a", 0, 0, 0], ["Cl", "2d", 0, 0.5, 0.5], ["Cl", "4g", 0, 0.3184, 0], ["Cl", "4h", 0, 0.1457, 0.5]], "relaxed_in": "r²SCAN+rVV10", "starting_structure": "a calculated one from the Alexandria database"}, "ground_state": {"method": "r²SCAN+rVV10", "program": "our DFT code", "energy_above_hull_meV_per_atom": 42, "magnetic_order": "none"}, "notes_on_the_results": {"notes": ["Part of Tl 6p lies far down, among the s bands, which pull its lower mark down to −14.5 eV, and can pull its centre too, which comes out at −4.53 eV, so neither is given as a value."]}, "run_times": {"this_property": ["Our DFT code, r²SCAN+rVV10 single point with density of states (12 atoms, 4×4×4 k-mesh, 648-point k-mesh for the density of states): 80 s on 16 vCPUs (Intel Xeon)."]}}